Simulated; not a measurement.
{"formula": "Cd2SnSiP4", "space_group": "I-4", "property": "surface energy and band edges", "of": {"face": "(1 0 1)", "terminations": ["half a plane of P, with Cd at 0.79 Å, P at 1.62 Å and Sn at 2.08 Å beneath it as cut", "half a plane of P, with Cd at 0.49 Å beneath it as cut"]}, "method": {"name": "r²SCAN on a slab, with HSE06 for the band edges that are marked so", "program": "dft", "known_error": "In our tests on ten faces, ionisation energies were on average 0.4 eV off in HSE06 and 0.8 in r²SCAN, and up to 1.1 and 1.7 too low (MgO), and seven faces' affinities 0.3 and 0.4 eV off on average, and up to 0.9 and 1.2; the surface energy is untested."}, "notes": ["The band edges are the crystal's own, and leave out the face's states in the gap, which either side may hold.", "The cut leaves half of one plane on each side, and a face that ends in a whole plane can have very different values.", "The cut breaks 8.3 Cd–P (2.56 to 2.59 Å), 1.4 Si–P (2.26 Å) and 1.4 Sn–P (2.52 Å) bonds per nm², for the two new faces together.", "The slab's two sides differ, so its energy and stress are their means, and any pair of numbers is in the order of the terminations.", "The slab is bare and stoichiometric. A learned potential (PET-OMat) chose its cut and starting positions, from which r²SCAN relaxed it, with its middle held. A reconstruction may have been missed.", "The values leave out spin–orbit coupling.", "The remaining notes are on the crystal's structure and ground state.", "The gap in r²SCAN is typically 20 to 30% too narrow, by our tests."], "caution": "Some of these results are doubtful; see the notes after them.", "structure": {"cell": {"a": 5.81, "c": 11.054}, "sites": [["Cd", "2a", 0, 0, 0], ["Cd", "2c", 0, 0.5, 0.25], ["Sn", "2b", 0, 0, 0.5], ["Si", "2d", 0, 0.5, 0.75], ["P", "8g", 0.2231, 0.2709, 0.6338]], "relaxed_in": "r²SCAN", "starting_structure": "a calculated one, made by putting other elements into a structure from the Materials Project or the Crystallography Open Database and relaxing it with the learned potential PET-OMat", "slab": {"atoms": 64, "thickness_A": 20.6, "surface_cell": {"a": 6.89, "b": 10.72, "gamma": 100.7}}}, "values": {"mean_surface_energy_J_per_m2": 0.82, "ionisation_energy_eV": [5.01, 5.59], "electron_affinity_eV": [3.44, 4.02], "ionisation_energy_hse06_eV": [5.2, 5.83], "electron_affinity_hse06_eV": [3.24, 3.87], "filled_surface_states_above_valence_top_eV": 0.31, "empty_surface_states_below_conduction_bottom_eV": 0.7, "mean_tensile_surface_stress_averaged_over_directions_N_per_m": 1.3, "outer_atoms_move_out_from_slab_middle_A": [{"P": -0.49}, {"P": 0.2}]}, "ground_state": {"method": "r²SCAN", "program": "dft", "energy_above_hull_meV_per_atom": 4, "magnetic_order": "none"}, "notes_on_the_results": {"notes": ["Relaxing forms new P–P bonds of 2.25 Å.", "It moves Cd atoms by up to 1.6 Å, so the values are of a face that has rearranged, and may no longer end as it was cut."]}, "run_times": {"this_property": ["The learned potential PET-OMat, first guess at the structure, which DFT may not use (8 atoms): 8 s on 4 vCPUs (AMD EPYC).", "The learned potential PET-OMat, screening and relaxations of candidate slabs, 3 runs (at most 128 atoms): from 54 s (1 face) to 4.7 min (14 faces) on 16 vCPUs, summing to 6.7 min.", "r²SCAN single point, 26 runs: from 16 s (16 atoms, 105 k-points) to 3.7 min (64 atoms, 48 k-points, cell with vacuum) on 16 vCPUs (AMD EPYC), summing to 23 min.", "r²SCAN single point, 9 runs: from 7 s (8 atoms, 54 k-points) to 56 s (48 atoms, 4 k-points, cell with vacuum) on 4 vCPUs (AMD EPYC), summing to 3.3 min.", "r²SCAN relaxation in a fixed cell, 8 runs (cell with vacuum): from 17 s (24 atoms, 9 k-points, 4 steps) to 2.5 min (64 atoms, 12 k-points, 7 steps) on 16 vCPUs (AMD EPYC), summing to 8.0 min.", "r²SCAN single point with band energies, 4 runs (cell with vacuum): from 49 s (40 atoms, 9 k-points, bands at 20 k-points) to 2.7 min (64 atoms, 15 k-points, bands at 22 k-points) on 16 vCPUs (AMD EPYC), summing to 8.0 min.", "r²SCAN single point with band energies (8 atoms, 4×4×4 k-mesh, bands at 1 k-point): 7 s on 4 vCPUs (AMD EPYC).", "HSE06 single point with band energies (8 atoms, 4×4×4 k-mesh, bands at 2 k-points): 25 s on 16 vCPUs (AMD EPYC).", "HSE06 single point, 4 runs (cell with vacuum): from 2.9 min (24 atoms, 4 k-points) to 32 min (48 atoms, 6 k-points) on 16 vCPUs (AMD EPYC), summing to 86 min.", "Together these used 35 vCPU-hours.", "These runs were for 6 cuts of its faces together."]}}